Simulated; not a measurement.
{"material": "amorphous Hf₆₄La₃₆ oxide", "nominal_atomic_percent": {"Hf": 22.7, "La": 12.77, "O": 64.54}, "how_its_cells_were_made": "The learned potential PET-MAD-S 1.6 cooled 6 melts of about 100 atoms (starting temperature 4300 to 4500 K) at 96 to 99 K/ps, with its pressure corrected to DFT's, to 45% of their starting temperature, and then to 300 K in a few ps. VASP, in r²SCAN+rVV10 without spin, then relaxed each glass's atoms and volume at 0 K. Springs kept the hot anions from pairing. So fast a quench leaves more disorder than a real glass has, and the composition may really crystallise or unmix.", "cell": "Number 5 of 6. One cell's values scatter about the glass's.", "atoms_in_the_cell": {"Hf": 23, "La": 14, "O": 67}, "structure": {"method": "A learned potential's quench, last relaxed in r²SCAN+rVV10 by our DFT code.", "cubic_cell_side_angstrom": 11.373, "positions_angstrom": {"Hf": [[1.87, 11.12, 3.73], [5.86, 1.28, 10.49], [2.66, 2.31, 5.38], [5.61, 2.25, 6.77], [4.78, 8.85, 3.09], [7.14, 7.39, 9.53], [4.18, 7.27, 0.17], [10.68, 0.47, 5.9], [0.99, 6.02, 10.89], [6.67, 9.95, 0.76], [7.16, 4.71, 0.89], [10.16, 3.7, 10.7], [4.09, 10.66, 6.24], [10.53, 0.63, 9.87], [1.76, 7.93, 2.41], [1.04, 9.6, 11.16], [7.51, 7.24, 3.47], [2.23, 7.84, 5.63], [7.37, 10.95, 4.43], [10.45, 9.57, 3.61], [7.06, 4.17, 8.73], [4.41, 9.83, 9.65], [4.2, 3.97, 0.01]], "La": [[4.05, 5.08, 3.53], [1.63, 2.15, 0.71], [11.04, 4.01, 7.4], [2.2, 1.4, 8.73], [9.72, 7.53, 0.69], [0.21, 4.79, 3.3], [5.84, 7.47, 6.34], [3.12, 5.06, 8.21], [0.44, 9.13, 8.12], [9.58, 7.3, 6.03], [7.58, 10.84, 7.99], [8.43, 3.7, 4.77], [9.06, 1.42, 1.96], [5.14, 1.59, 2.75]], "O": [[6.53, 8.32, 2.03], [8.05, 8.3, 7.96], [1.99, 3.23, 7.07], [3.77, 7.27, 2.18], [9.92, 3.24, 3.08], [5.13, 9.68, 7.74], [8.67, 0.05, 5.89], [5.17, 7.77, 9.76], [7.83, 8.6, 11.08], [3.14, 4.07, 1.66], [6.01, 0.17, 5.95], [0.54, 4.14, 0.39], [6.87, 0.64, 0.83], [5.82, 10.62, 2.9], [2.97, 9.76, 2.57], [11.35, 2.5, 9.32], [4.47, 1.97, 0.53], [8.57, 3.36, 0.49], [7.24, 8.9, 4.85], [0.14, 9.3, 1.68], [10.58, 1.71, 0.26], [6.14, 3.44, 10.53], [4.62, 2.94, 5.0], [6.32, 10.56, 10.15], [2.05, 3.85, 4.32], [0.66, 7.31, 6.68], [8.64, 0.69, 9.61], [7.56, 5.71, 10.43], [4.12, 0.42, 9.78], [9.09, 3.99, 8.91], [11.09, 0.12, 3.77], [6.09, 3.82, 2.35], [10.24, 5.72, 10.89], [8.18, 6.0, 2.01], [7.3, 3.36, 6.79], [0.46, 6.55, 1.66], [1.36, 0.76, 5.57], [5.32, 5.68, 0.57], [5.52, 6.96, 4.01], [3.6, 6.62, 6.46], [4.17, 8.98, 5.02], [7.72, 6.13, 5.16], [0.93, 5.32, 9.01], [10.65, 10.04, 10.28], [8.71, 10.43, 2.86], [10.34, 5.17, 5.37], [1.11, 9.03, 4.1], [6.58, 5.98, 8.06], [0.22, 7.84, 10.29], [11.16, 0.08, 7.88], [2.92, 3.17, 10.06], [1.29, 0.22, 10.77], [7.38, 1.52, 3.75], [10.43, 9.55, 5.65], [3.77, 1.18, 7.0], [9.56, 7.74, 3.58], [2.24, 7.95, 0.36], [2.33, 9.65, 6.7], [2.04, 6.63, 3.98], [4.74, 9.34, 0.4], [2.16, 1.37, 2.74], [5.0, 3.71, 7.98], [3.64, 0.34, 4.53], [3.13, 5.77, 10.59], [10.21, 2.35, 5.99], [6.36, 1.5, 8.52], [2.41, 9.5, 9.54]]}}, "density": {"method": "The volume that VASP's r²SCAN+rVV10 gave after the learned potential's quench.", "known_error": "It was 4% from the measured density (root mean square) in 45 oxide glasses and dense films.", "g_per_cm3": 8.04}, "thermal_conductivity": {"method": "Calculated by the harmonic theory of Allen and Feldman, in r²SCAN+rVV10 without spin, by our plane-wave PAW DFT code. That relaxed the cell's atoms again at its volume, to 0.003 eV/Å, and found its force constants by perturbation theory, at 500 eV and Γ. They were interpolated to 4×4×4 wavevectors, with the long-ranged forces of the Born charges. A mode's diffusivity sums its couplings to the others by the heat flux, and we gave that sum's delta function a Gaussian's standard deviation of 0.94 meV, which is four spacings of the lower half of the modes. The modes have Bose–Einstein statistics, and the structure is frozen at every temperature. Anharmonicity, the long free paths of sound waves, any electrons' heat and a film's interfaces are left out.", "known_error": "It usually reads low, and it failed its check on films. For about 55 bulk oxide glasses at room temperature, it gave a median 0.8 of the measured value, and 0.65 to 1.1 for eight in ten. About a quarter of those were measured as diffusivities, which we multiplied by our own heat capacities. For 19 oxide and nitride films the median was 0.8 too, but that range was 0.5 to 1.6, and it predicted the changes between one laboratory's films no better than assuming none. In–Zn and In–Ga–Zn oxides read 0.45 to 0.75, and no oxide of Hf or Zr could be checked. Other temperatures are nearly unchecked, and the cold values can be much lower still, as Si₃N₄'s was at 100 K.", "cautions": ["Some of these results are doubtful; see the notes after them."], "at_300_k_w_per_m_k": 0.785, "along_x_y_and_z_at_300_k_w_per_m_k": [0.784, 0.777, 0.794], "by_temperature_w_per_m_k": {"100 K": 0.411, "150 K": 0.555, "200 K": 0.66, "250 K": 0.733, "300 K": 0.785, "400 K": 0.847, "500 K": 0.881, "600 K": 0.901}, "notes_on_the_results": {"cautions": ["In this cell, some interpolated modes away from Γ are imaginary, and are left out."]}}, "dielectric_response": {"method": "Perturbation theory in r²SCAN+rVV10 by our DFT code, on a shifted 2×2×2 mesh, with the ions' part from the harmonic modes at Γ. One soft mode can dominate that part in a cell.", "known_error": "These weren't themselves checked against measurements. In 356 oxide cells both constants were a median 2% above those of a method in VASP, whose static constant erred by about 25% against measured oxides. That one was 1.6 to 1.8 times too high for five of nine films with much La or Zr, and only 0.4 to 0.6 of the four highest measured constants, those of Nb₂O₅, SrTa₂O₆, LaLuO₃ and a bismuth borate.", "electronic_dielectric_constant": 4.26, "static_dielectric_constant": 22.8, "mean_born_charges_e": {"Hf": 4.84, "La": 4.26, "O": -2.55}}, "run_times": ["r²SCAN+rVV10 relaxation, perturbation theory with a field and Allen–Feldman sums in our DFT code (104 atoms): 931 s on 16 vCPUs (AMD EPYC)."]}